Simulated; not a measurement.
{"formula": "Ca3InP3", "space_group": "Pnma", "property": "point defect", "of": {"defect": "Li on Ca's site", "site": ["Ca", "4c", 0.2698, 0.25, 0.2896]}, "method": {"name": "DD-RSH-CAM supercell at one k-point, with the atoms held where r²SCAN left them after a search in PBEsol, and corrected for its size", "program": "VASP 6.6.1, with our DFT code for the band gap and the permittivities, and pydefect 0.10.1 for the correction", "known_error": "Four deep acceptors' levels were 0.4 to 1.2 eV deeper than measured."}, "notes": ["Charges from +1 to −1 were calculated, in a supercell of 84 atoms whose images lie 12.1 Å apart. There, at one mean-value k-point, away from Γ, VASP relaxed twelve defect structures with PBEsol, and then, with r²SCAN, the best at each charge that the defect held. A relaxation stops, often at its first step in the second functional, once it is predicted to gain under 4 meV more in the first or 8 meV in the second, and that gain is counted. One that runs out of steps may have up to 50 meV left. The size correction (after Kumagai and Oba) uses a static permittivity of 16 to 22 by axis. Of three sites it is on the one that is lowest at a charge of −1, by 0.22 and 0.27 eV in PBEsol. Its other charges were started only there, and on another site its levels may differ.", "Only the nearest neighbours are listed, so longer bonds may be left out.", "The remaining notes are on the crystal's structure and ground state.", "The gap in r²SCAN is typically 20 to 30% too narrow, by our tests."], "structure": {"cell": {"a": 12.064, "b": 4.145, "c": 13.512}, "sites": [["Ca", "4c", 0.0665, 0.25, 0.1016], ["Ca", "4c", 0.2698, 0.25, 0.2896], ["Ca", "4c", 0.3471, 0.25, 0.0053], ["In", "4c", 0.0508, 0.25, 0.7], ["P", "4c", 0.0511, 0.25, 0.367], ["P", "4c", 0.1028, 0.25, 0.8865], ["P", "4c", 0.2526, 0.25, 0.6287]], "relaxed_in": "r²SCAN", "starting_structure": "a calculated one from the Materials Project"}, "values": {"host_band_gap_eV": 1.82, "stable_charges": [0, -1], "further_charges_may_be_stable": true, "transition_levels": [{"charges": "0/-1", "above_valence_band_eV": 0.12, "below_conduction_band_eV": 1.7}]}, "ground_state": {"method": "r²SCAN", "program": "our DFT code", "energy_above_hull_meV_per_atom": 0, "magnetic_order": "none"}, "notes_on_the_results": {"notes": ["VASP then ran DD-RSH-CAM on two of the defect's structures and on the perfect cell, with the atoms held. Those are the states that were stable in r²SCAN or might become so, and the hybrid hasn't tested any other charge. The valence-band top is the perfect cell's highest level, moved by r²SCAN's step from its k-point to the true top, and the gap of 1.8 eV is DD-RSH-CAM's by our DFT code. DD-RSH-CAM's share of exact exchange falls from 100% at short range to 12% at long range, which is the inverse of the crystal's electronic permittivity, and is half way between at 0.4 Å.", "As the Fermi level rises through the gap, the defect's charge goes from 0 to −1. (0/−1) lies 0.12 eV above the valence-band top and 1.70 eV below the conduction-band bottom. No positive state was found to be stable in the gap (but no starting structure put a second hole into the first one's distortion).", "Counting from the valence-band top, the study from r²SCAN's energies, in HSE06's gap of 1.7 eV, has (0/−1) at 0.13 eV. That puts (0/−1) 1.54 eV below HSE06's conduction-band bottom. That study's energy at a charge of 0 isn't plain r²SCAN's, whose self-interaction tends to spread a carrier. The trapped hole's energy is taken from its orbital, as calculated in the same structure without that carrier.", "At a charge of −1, it has 3 P at 2.61 to 2.77 Å and 2 In at 3.17 to 3.20 Å, where Ca had 5 P at 2.84 to 3.02 Å and 2 In at 3.23 Å (of which 2 P are now 3.26 to 3.31 Å away). At a charge of 0, with one unpaired electron and 61% of the atoms' spin on two P, it has 4 P at 2.57 to 3.01 Å and 2 In at 3.12 to 3.31 Å, where Ca had 5 P at 2.84 to 3.02 Å and 2 In at 3.23 Å (of which 1 P is now 3.23 Å away)."]}, "run_times": {"this_property": ["Our DFT code, r²SCAN DFPT permittivity and Born charges with their ground state (28 atoms, 40 k-points, 176-point k-mesh for the density and further k-points of its own for the field's response): 4.3 min on 16 vCPUs (AMD EPYC).", "Our DFT code, RPA@r²SCAN dielectric matrix at one q-point with its ground state (28 atoms, 2 k-points, 2,819 empty bands, 100 eV screening cutoff): 7.5 min on 16 vCPUs (Intel Xeon).", "Our DFT code, DD-RSH-CAM single point (28 atoms, 12 k-points): 3.7 min on 32 vCPUs (Intel Xeon).", "Our DFT code, DD-RSH-CAM's screened stand-in single point with band energies (28 atoms, 12 k-points, bands at 1 k-point): 3.7 min on 32 vCPUs (Intel Xeon).", "Our DFT code, r²SCAN single point (28 atoms, 20 k-points): 23 s on 4 vCPUs (Intel Xeon 6975P-C).", "Our DFT code, HSE06 single point with band energies (28 atoms, 12 k-points, bands at 1 k-point): 2.0 min on 32 vCPUs (Intel Xeon).", "Our DFT code, r²SCAN single point with band energies (28 atoms, 32 k-points, bands at 4 k-points): 13 s on 16 vCPUs (Intel Xeon).", "Our DFT code, r²SCAN DFPT Γ-point phonons, permittivity and Born charges with their ground state (28 atoms, 40 k-points, 176-point k-mesh for the density and further k-points of its own for the field's response): 7.5 min on 16 vCPUs (AMD EPYC).", "pydefect, finite-size charge corrections, 18 runs: 2 to 4 s each on 4 vCPUs (AMD EPYC), summing to 45 s.", "Its runs, timed or not, include those on the perfect crystal, and the semilocal search for the defect's structures."]}}